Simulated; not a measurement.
{"formula": "CaAu2GeSe2S2", "space_group": "C2", "property": "relaxed structure and formation energy", "method": {"name": "r²SCAN+rVV10", "program": "our DFT code", "known_error": "On layered crystals in our tests, it missed measured formation enthalpies by 0.08 eV per atom and volumes by 1.9% on average. Its competing phases and elements may have used any of our builds. Put on one zero, their energies agreed within 0.13 meV per atom in nine of ten, but about one magnetic run in fifty ended in another state."}, "notes": ["A learned potential took the relaxation's first steps, and DFT finished it. No distortion of lower symmetry was looked for, except any that an order of spins or orbitals brings, so the crystal may be unstable against one.", "The values with spin–orbit coupling rest on a further run, with no atom moved. All the others leave it out. In our tests on six compounds, our DFT code and VASP differed by 0.01 eV per atom on average in the coupling's effect on the formation energy.", "The hull is built from a list of measured and predicted phases of these elements, in the same method. Most of those were relaxed by a learned potential and then loosely by DFT, which in a few left the potential's cell as it was.", "In our tests the cohesive energies of 22 transition metals missed by 0.4 eV per atom on average, and a compound carries its elements' errors in proportion.", "A label such as Au1 counts that element's sites, in the structure's order.", "Our list of phases has no other structure of this formula, so none was compared.", "The gap in r²SCAN+rVV10 is typically 20 to 30% too narrow, by our tests."], "caution": "Some of these results are doubtful; see the notes after them.", "structure": {"cell": {"a": 10.697, "b": 7.042, "c": 6.424, "beta": 125.86}, "sites": [["Ca", "2a", 0, 0, 0], ["Au", "2b", 0, 0.287, 0.5], ["Au", "2b", 0, 0.7168, 0.5], ["Ge", "2a", 0, 0.513, 0], ["Se", "4c", 0.1667, 0.3127, 0.9663], ["S", "4c", 0.1487, 0.7007, 0.3454]], "relaxed_in": "r²SCAN+rVV10", "before_relaxation": {"source": "a calculated one from the Open Quantum Materials Database", "space_group": "C2", "cell": {"a": 11.036, "b": 7.163, "c": 6.493, "beta": 124.82}, "sites": [["Ca", "2a", 0, 0, 0], ["Au", "2b", 0, 0.2884, 0.5], ["Au", "2b", 0, 0.7173, 0.5], ["Ge", "2a", 0, 0.5134, 0], ["Se", "4c", 0.1613, 0.3105, 0.961], ["S", "4c", 0.1416, 0.7038, 0.3363]]}}, "values": {"formation_energy_eV_per_atom": -0.695, "energy_above_hull_meV_per_atom": 89, "cohesive_energy_eV_per_atom": 3.88, "band_gap_eV": 1.23, "gap_is_direct": false, "least_direct_gap_eV": 1.42, "density_g_per_cm3": 6.17, "volume_Å3_per_atom": 24.51, "magnetic_order": "none", "formation_energy_with_spin_orbit_eV_per_atom": -0.683, "band_gap_with_spin_orbit_eV": 1.16, "least_direct_gap_with_spin_orbit_eV": 1.36, "dimensions_of_bonding": 2, "is_polar": true, "nearest_neighbours_Å": {"Ge–S": 2.25, "Au–S": 2.32, "Ge–Se": 2.38, "Au–Se": 2.43, "Ca–S": 2.79}, "neighbours": {"Ca": "2 S at 2.79 Å, 4 Se (2 at 2.92 and 2 at 3.69 Å) and 2 Ge at 3.43 and 3.61 Å", "Au1": "2 Se at 2.43 Å (171° apart) and 1 Au at 3.03 Å", "Au2": "2 S at 2.32 Å (174° apart), 1 Au at 3.03 Å and 2 Se at 3.26 Å [AuS₂Se₂, with angles of 82, 99, 156 and 174°; 2 more Se at 3.74 Å]", "Ge": "2 S at 2.25 Å and 2 Se at 2.38 Å [GeS₂Se₂ tetrahedron]", "Se": "1 Ge at 2.38 Å, 2 Au at 2.43 and 3.26 Å and 2 Ca at 2.92 and 3.69 Å", "S": "1 Ge at 2.25 Å, 1 Au at 2.32 Å (Ge–S–Au 101°) and 1 Ca at 2.79 Å"}, "shortest_distances_of_other_pairs_Å": {"Au–Ge": 3.52, "Ca–Au": 3.78}, "lowest_mixture_of_other_formulas": [{"formula": "Ca2GeS4", "space_group": "Pnma", "share_of_atoms": 0.438, "formation_energy_eV_per_atom": -1.613, "structure_is_from": "the Materials Project"}, {"formula": "AuSe", "space_group": "C2/m", "share_of_atoms": 0.25, "formation_energy_eV_per_atom": -0.088, "structure_is_from": "the Materials Project"}, {"formula": "GeSe2", "space_group": "I-42d", "share_of_atoms": 0.188, "formation_energy_eV_per_atom": -0.301, "structure_is_from": "the Materials Project"}, {"formula": "Au", "share_of_atoms": 0.125}], "energy_above_that_mixture_meV_per_atom": 89}, "notes_on_the_results": {"notes": ["In a separate calculation of its elastic constants at 0 K, a strain lowered the structure's energy, so it came out mechanically unstable. These values are for it undistorted.", "Through its 4 Se and 2 S, Ca shares edges with 2 Au and 2 Ge, and corners with 4 Ca (Ca–Se–Ca 151°), 6 Au and 2 Ge. Through its 2 Se, Au1 shares corners with 4 Ca, 2 Au (Au–Se–Au 147°) and 2 Ge. Through its 2 Se and 2 S, Au2 shares edges with 2 Ca, and corners with 2 Ca, 2 Au (Au–Se–Au 147°) and 4 Ge. Through its 2 Se and 2 S, Ge shares edges with 2 Ca, and corners with 2 Ca and 6 Au.", "The strongest bonds, judged by their lengths, form layers, and the shortest contact between those is Au–Se at 3.26 Å.", "The formation energy is relative to fcc Ca, fcc Au, diamond Ge, trigonal Se and orthorhombic S₈.", "No moments survive from a start with parallel spins.", "The band gap is indirect, from the zone-boundary point k = (1, 0, 0) to Γ. The least direct gap lies at the zone-boundary point k = (1, 0, 0). Here k is in the reciprocal axes of the conventional cell."]}, "run_times": {"relaxation_and_ground_state": ["The learned potential PET-MAD, first guess at the structure, which DFT may not use (8 atoms): 12 s on 4 vCPUs (AMD EPYC).", "Our DFT code, r²SCAN+rVV10 single point, 2 runs (8 atoms): 8 s (3×3×3 k-mesh) and 18 s (48 k-points, spin-polarised) on 4 vCPUs (AMD EPYC).", "Our DFT code, r²SCAN+rVV10 relaxation (8 atoms, 48 k-points, 9 steps): 34 s on 4 vCPUs (AMD EPYC).", "Our DFT code, r²SCAN+rVV10 relaxation (8 atoms, 192 k-points, 4 steps): 16 s on 16 vCPUs (AMD EPYC).", "Our DFT code, r²SCAN+rVV10 single point with band energies (8 atoms, 48 k-points, bands at 116 k-points): 13 s on 16 vCPUs (AMD EPYC).", "Our DFT code, r²SCAN+rVV10 single point with band energies (8 atoms, 48 k-points, bands at 22 k-points): 10 s on 4 vCPUs (AMD EPYC).", "Our DFT code, r²SCAN+rVV10+SOC single point with band energies (8 atoms, 3×3×3 k-mesh, bands at 10 k-points): 11 s on 16 vCPUs (AMD EPYC).", "Together these used 16 vCPU-minutes."]}}